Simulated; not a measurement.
{"title": "On β-ZrF₄(100), one Zr atom takes 3 OH in exchange for the surface's halide", "sort": "ligand exchange", "process": "A model of a step in thermal atomic layer etching. Materials and reagents are varied systematically, so this pair needn't be a known or workable etch.", "surface": "β-ZrF₄(100). The reacting atom is one of the top Zr atoms, chosen for its low coordination. It starts with 6 F as neighbours, of which 1 F is terminal.", "notation": "Each energy is that of its equation's right side less the left, so it's negative where energy is released. What isn't in square brackets is a gas.", "series": [{"series": "On fluorides and fluorinated surfaces, a metal atom takes 3 OH in exchange for the surface's halide", "what_changes": "the surface", "here": "β-ZrF₄(100)"}, {"series": "On β-ZrF₄(100), one Zr atom takes 3 of an anionic ligand in exchange for the surface's halide", "what_changes": "the ligand", "here": "OH"}, {"series": "On β-ZrF₄(100), one Zr atom takes one OH after another", "what_changes": "their number", "here": 3}], "method": {"slab": "The slab was cut from the crystal, at r²SCAN+rVV10's lattice, as a stoichiometric and nonpolar one whose ending the learned potential PET-MAD chose. Both its sides were relaxed in r²SCAN+rVV10 before its lowest atoms were held. For this record DFT relaxed all but the 54 held atoms of the slab's 160 (Zr₃₂F₁₂₈), in a periodic cell of 12.59 by 12.59 Å at 75° (1.54 nm²) that is 32.5 Å high.", "dft": "Plane-wave PAW DFT in our DFT code, with a cutoff of 570 eV (around which the plane waves fade out), the Γ point alone, Gaussian smearing of 0.02 eV and a dipole correction. Each gas is one molecule in a box, at the same cutoff. Structures were converged on r²SCAN+rVV10's own forces, to 0.03 eV/Å unless a doubt says otherwise, by our optimiser, in which a learned potential only chooses the next point. Each energy is then a single point with a search for lower electronic states, magnetic ones included. The values in HSE06-D3(BJ), rev-vdW-DF2, RPBE and ωB97M-V are such single points on r²SCAN+rVV10's structures, and not those methods' own minima or saddles. RPBE has no dispersion term, so can put a state that dispersion binds, as it does a large adsorbed molecule, far too high.", "search": "Each changed surface was searched with the potential PET-MAD-S 1.6, learned from r²SCAN without spin, with D3(BJ) added, in 432 to 480 relaxations from random starts, short hot dynamics, ligands placed anew and hops of anions. Only forms in which every ligand is whole and bonded to the reacting atom, and no other metal atom has moved by over 1.6 Å, were counted. Those counts include a deeper search, from new starts and with more moves of anions, for the surface with 2 OH on its Zr atom and 2 F fewer, the surface with 3 OH on its Zr atom and 3 F fewer and the surface without its Zr atom and 4 F. The vacancy was also searched without the limit on moves, which gained 0.1 eV at most. Molecules' shapes and spins were searched with the learned potential OrbMol-v2. DFT relaxed the lowest one or few of each, and its own lowest is given. A lower form may exist.", "crystal": "The bulk crystal is ZrF₄ in the space group C2/c, relaxed in r²SCAN+rVV10, with a 3×3×4 mesh of k-points."}, "known_errors": ["This sort missed our check against the temperatures at which chlorosilanes and TiCl₄ begin to etch fluoride powders, which tests only an order. Over 17 cases, the energy of an atom's whole removal from one flat face in r²SCAN+rVV10 put 28 of 38 like pairs (74%) in the measured order, where the mark was 75% and chance gives 50%. Those cases rest on seven slabs, and no other ligand or sort of surface was tested.", "A search with twice the effort and another seed led DFT to a form of one of the changed surfaces over 0.1 eV lower in 11 of 46 repeated cases (by up to 1.33 eV). Those repeats were made without any deeper search. On halides, slabs with 1.5 to 2.1 times the atoms changed 12 cases' energies by 0.076 eV on average (2.1% of their mean size), and by at most 0.22. VASP, on the same structures and where it found the same total moments, changed 26 cases' energies by 0.035 eV on average (1.3% of their mean size), and by at most 0.18. A finer k-mesh changed 24 cases' energies by 0.007 eV on average (0.2% of their mean size), and by at most 0.08.", "With two or more ligands on the atom, one search alone can miss a far lower form. ", "Molecules and crystals passed our check of the changes between like cases, against measured or tabulated enthalpies, which include the vibrations that these energies lack. r²SCAN+rVV10's mean errors, with their shares of the enthalpies' mean size, were 0.17 eV (5%) for 19 sublimations of halides, 0.10 eV (9%) for 13 gaseous dimers and adducts, 0.31 eV (33%) for 9 gas reactions that each exchange two to four F for Cl (half of it from InF₃ alone) and 0.33 eV (35%) for 4 reactions that form gaseous acetylacetonates. In the first two groups its values mostly lie above the enthalpies. On r²SCAN+rVV10's structures the four shares were 4, 8, 50 and 52% in HSE06-D3(BJ); 11, 10, 39 and 46% in rev-vdW-DF2; 43, 42, 41 and 53% in RPBE; 4, 5, 35 and 24% in ωB97M-V.", "Energies are electronic ones, extrapolated to no smearing, with no zero-point, thermal or entropy terms and no spin–orbit coupling. They hold for this slab and coverage, and the slab's size wasn't varied for this case.", "These are differences between minima. No barrier was calculated, nor any decomposition of the ligands, and each gas is the one written molecule, though some would condense or form larger ones."], "values": [{"quantity": "energy to take up the last ligand from its acid", "definition": "[the surface with 2 OH on its Zr atom and 2 F fewer] + H₂O → [the surface with 3 OH on its Zr atom and 3 F fewer] + HF", "eV": {"r²SCAN+rVV10": 0.4, "HSE06-D3(BJ)": 0.38, "rev-vdW-DF2": 0.38, "RPBE": 0.51, "ωB97M-V": 0.37}, "agreement": "The 4 methods with dispersion agree on the sign, and span 0.03 eV, or 8% of r²SCAN+rVV10's value. RPBE, without dispersion, has the same sign as r²SCAN+rVV10."}, {"quantity": "energy for the atom to leave with its ligands", "definition": "[the surface with 3 OH on its Zr atom and 3 F fewer] → [the surface without its Zr atom and 4 F] + ZrF(OH)₃", "eV": {"r²SCAN+rVV10": 4.17, "HSE06-D3(BJ)": 3.81, "rev-vdW-DF2": 3.29, "RPBE": 1.21, "ωB97M-V": 4.18}, "agreement": "The 4 methods with dispersion agree on the sign, and span 0.89 eV, or 21% of r²SCAN+rVV10's value. RPBE, without dispersion, has the same sign as r²SCAN+rVV10."}, {"quantity": "energy for the atom to leave as its plain halide", "definition": "[the starting surface] → [the surface without its Zr atom and 4 F] + ZrF₄", "eV": {"r²SCAN+rVV10": 3.45, "HSE06-D3(BJ)": 3.1, "rev-vdW-DF2": 2.56, "RPBE": 0.65, "ωB97M-V": 3.49}, "agreement": "The 4 methods with dispersion agree on the sign, and span 0.93 eV, or 27% of r²SCAN+rVV10's value. RPBE, without dispersion, has the same sign as r²SCAN+rVV10."}, {"quantity": "energy of the whole removal from this site", "definition": "[the starting surface] + 3 H₂O → [the surface without its Zr atom and 4 F] + ZrF(OH)₃ + 3 HF", "eV": {"r²SCAN+rVV10": 5.16, "HSE06-D3(BJ)": 4.69, "rev-vdW-DF2": 4.21, "RPBE": 2.45, "ωB97M-V": 5.08}, "agreement": "The 4 methods with dispersion agree on the sign, and span 0.95 eV, or 18% of r²SCAN+rVV10's value. RPBE, without dispersion, has the same sign as r²SCAN+rVV10."}, {"quantity": "energy of the whole removal from the bulk crystal", "definition": "[one Zr atom's share of the bulk crystal] + 3 H₂O → ZrF(OH)₃ + 3 HF", "eV": {"r²SCAN+rVV10": 4.3, "HSE06-D3(BJ)": 3.88, "rev-vdW-DF2": 3.54, "RPBE": 2.18, "ωB97M-V": 4.21}, "agreement": "The 4 methods with dispersion agree on the sign, and span 0.76 eV, or 18% of r²SCAN+rVV10's value. RPBE, without dispersion, has the same sign as r²SCAN+rVV10."}], "states": {"about": "All of these are r²SCAN+rVV10's, unless a key names another method. An atom's number is its place in the cell, and a bonded neighbour is any atom within about 1.3 times the sum of the covalent radii. A slab's gap and edges are those of the whole thin slab at its k-points, surface states and underside included, so they aren't the material's own. Where a molecule has no bound empty level, its LUMO is a state of its box. The dipole is the whole cell's, and is positive where its positive end is on top. Numbers differ from state to state. Positions are those of the reacting atom, its ligands and their bonded neighbours, or of the atoms around a vacancy, with the vacuum along +z.", "each": [{"state": "the starting surface", "formula": "Zr₃₂F₁₂₈", "bonded_neighbours_Å": {"Zr25": "F143 1.87, F133 2.02, F110 2.03, F119 2.04, F124 2.05, F116 2.12"}, "bonds_that_tie_it_to_the_surface_Å": {"Zr25": [2.02, 2.03, 2.04, 2.05, 2.12]}, "bader_charges_e": {"Zr25": 2.88}, "gap_eV": {"r²SCAN+rVV10": 5.56, "HSE06-D3(BJ)": 7.06}, "band_edges_from_the_vacuum_eV": {"r²SCAN+rVV10": {"highest_filled": -10.82, "lowest_empty": -5.26}, "HSE06-D3(BJ)": {"highest_filled": -11.98, "lowest_empty": -4.92}}, "dipole_e_Å": 0.01, "positions_Å": "Zr25 15.18 11.83 17.91; F110 17.09 11.22 18.23; F116 15.98 12.85 16.23; F119 13.26 11.81 17.20; F124 15.23 10.32 16.52; F133 14.82 13.74 18.44; F143 14.66 11.03 19.52"}, {"state": "the surface with 2 OH on its Zr atom and 2 F fewer", "formula": "Zr₃₂H₂O₂F₁₂₆", "other_starts_relaxed_by_dft_lie_higher_by_eV": [0.07, 0.09, 0.1], "bonded_neighbours_Å": {"Zr25": "O159 1.88, O161 2.09, F110 2.05, F119 2.06, F124 2.09, F116 2.13"}, "bonds_that_tie_it_to_the_surface_Å": {"Zr25": [2.05, 2.06, 2.09, 2.13]}, "ligands'_bonds_to_metal_atoms_Å": ["OH: O159–Zr25 1.88", "OH: O161–Zr24 2.26, O161–Zr25 2.09"], "rise_from_its_starting_place_Å": 0.02, "bader_charges_e": {"Zr25": 2.82, "O159": -1.21, "O161": -1.26, "sum over the ligands": -1.22}, "gap_eV": {"r²SCAN+rVV10": 4.92, "HSE06-D3(BJ)": 6.23}, "dipole_e_Å": 0.5}, {"state": "the surface with 3 OH on its Zr atom and 3 F fewer", "formula": "Zr₃₂H₃O₃F₁₂₅", "other_starts_relaxed_by_dft_lie_higher_by_eV": [0.0, 0.14, 0.14], "bonded_neighbours_Å": {"Zr25": "O160 1.89, O162 2.09, O158 2.11, F140 2.09, F118 2.10, F115 2.15"}, "bonds_that_tie_it_to_the_surface_Å": {"Zr25": [2.09, 2.1, 2.15]}, "ligands'_bonds_to_metal_atoms_Å": ["OH: O158–Zr21 2.22, O158–Zr25 2.11", "OH: O160–Zr25 1.89", "OH: O162–Zr24 2.27, O162–Zr25 2.09"], "rise_from_its_starting_place_Å": 0.06, "bader_charges_e": {"Zr25": 2.8, "O158": -1.28, "O160": -1.21, "O162": -1.26, "sum over the ligands": -1.88}, "gap_eV": {"r²SCAN+rVV10": 4.5, "HSE06-D3(BJ)": 5.81}, "band_edges_from_the_vacuum_eV": {"r²SCAN+rVV10": {"highest_filled": -9.2, "lowest_empty": -4.7}, "HSE06-D3(BJ)": {"highest_filled": -10.16, "lowest_empty": -4.35}}, "dipole_e_Å": 0.49, "positions_Å": "Zr21 18.56 9.65 17.94; Zr24 13.87 15.69 17.95; Zr25 15.21 11.82 17.97; F115 15.94 12.89 16.25; F118 13.30 11.84 17.10; F140 15.34 10.30 16.55; O158 17.22 11.36 18.41; H159 17.82 12.07 18.68; O160 14.45 11.00 19.49; H161 13.72 10.68 20.02; O162 14.90 13.79 18.61; H163 14.67 13.79 19.55"}, {"state": "H₂O", "formula": "H₂O", "bonded_neighbours_Å": {"H1": "O2 0.96"}, "bader_charges_e": {"H1": 0.57, "O2": -1.14}}, {"state": "HF", "formula": "HF", "bonded_neighbours_Å": {"H1": "F2 0.92"}, "bader_charges_e": {"H1": 0.72, "F2": -0.72}}, {"state": "the surface without its Zr atom and 4 F", "formula": "Zr₃₁F₁₂₄", "other_starts_relaxed_by_dft_lie_higher_by_eV": [0.0, 0.06, 0.11, 0.2], "bonded_neighbours_Å": {"F121": "Zr27 1.91", "F129": "Zr24 1.89", "F109": "Zr21 1.89", "Zr24": "F139 1.89, F129 1.89, F114 2.02, F115 2.12, F140 2.15, F120 2.17", "Zr21": "F109 1.89, F137 1.89, F138 2.05, F110 2.08, F112 2.13, F124 2.15", "Zr23": "F144 1.86, F111 2.04, F113 2.07, F116 2.07, F132 2.08, F123 2.09", "Zr26": "F89 2.03, F69 2.04, F120 2.05, F91 2.05, F67 2.09, F131 2.10, F128 2.11", "F116": "Zr23 2.07, Zr7 2.21"}, "gap_eV": {"r²SCAN+rVV10": 5.34, "HSE06-D3(BJ)": 6.87}, "dipole_e_Å": -0.05, "positions_Å": "Zr21 18.72 9.60 18.00; Zr23 11.12 11.19 16.97; Zr24 13.94 15.61 17.89; Zr26 16.74 14.57 15.05; F109 17.22 10.01 19.06; F116 12.07 10.85 15.17; F121 15.20 10.43 16.27; F129 13.27 13.93 18.42"}, {"state": "ZrF(OH)₃", "formula": "ZrH₃O₃F", "bonded_neighbours_Å": {"Zr1": "F2 1.92, O5 1.93, O3 1.93, O7 1.93"}, "bader_charges_e": {"Zr1": 2.69, "F2": -0.72, "O3": -1.27, "O5": -1.27, "O7": -1.27}, "homo_lumo_gap_eV": {"r²SCAN+rVV10": 7.19, "HSE06-D3(BJ)": 7.85}, "positions_Å": "Zr1 8.30 8.00 8.57; F2 9.92 6.99 8.33; O3 6.83 6.76 8.73; H4 6.07 6.36 9.16; O5 8.47 9.07 10.17; H6 8.46 9.86 10.69; O7 8.05 9.13 7.02; H8 7.58 9.46 6.26"}, {"state": "ZrF₄", "formula": "ZrF₄", "bonded_neighbours_Å": {"Zr1": "F5 1.90, F3 1.90, F2 1.90, F4 1.90"}, "bader_charges_e": {"Zr1": 2.75, "F5": -0.69}}]}, "run_times": ["r²SCAN+rVV10 relaxation in our DFT code, with the learned potential PET-MAD choosing the steps, 19 runs (155 to 163 atoms): 52 to 366 s each on 16 vCPUs (AMD EPYC, Intel Xeon).", "r²SCAN+rVV10 single point in our DFT code, with a search for lower electronic states, 19 runs (155 to 163 atoms): 105 to 413 s each on 16 vCPUs (AMD EPYC, Intel Xeon).", "search for low forms with the learned potential PET-MAD and D3(BJ), 7 runs (155 to 163 atoms): 1,830 to 6,090 s each on 16 vCPUs (AMD EPYC, Intel Xeon).", "search for low forms with the learned potential PET-MAD and D3(BJ), 3 runs (155 to 160 atoms): 2,904 to 3,748 s each on 32 vCPUs (AMD EPYC).", "rev-vdW-DF2 single point in our DFT code, with a search for lower electronic states, 5 runs (155 to 163 atoms): 51 to 184 s each on 16 vCPUs (AMD EPYC, AMD EPYC 9755, Intel Xeon).", "RPBE single point in our DFT code, with a search for lower electronic states, 5 runs (155 to 163 atoms): 42 to 139 s each on 16 vCPUs (AMD EPYC, Intel Xeon).", "HSE06-D3(BJ) single point in our DFT code, with a search for lower electronic states, 2 runs (155 to 160 atoms): 21 to 23 s each on one H200.", "ωB97M-V single point in our DFT code, with a search for lower electronic states (160 atoms): 59 s on one H200.", "HSE06-D3(BJ) single point in our DFT code, with a search for lower electronic states (162 atoms): 898 s on 16 vCPUs (Intel Xeon).", "a run of our DFT code that needed more memory (162 atoms): 1,715 s on 16 vCPUs (AMD EPYC 9755).", "ωB97M-V single point in our DFT code, with a search for lower electronic states (162 atoms): 3,812 s on 32 vCPUs (Intel Xeon).", "HSE06-D3(BJ) single point in our DFT code, with a search for lower electronic states, 2 runs (155 to 163 atoms): 22 to 24 s each on one H100.", "ωB97M-V single point in our DFT code, with a search for lower electronic states, 3 runs (155 to 163 atoms): 62 to 73 s each on one H100.", "search for a molecule's low forms with the learned potential OrbMol-v2, 4 runs (2 to 8 atoms): 8 to 25 s each on 8 vCPUs (AMD EPYC, Intel Xeon).", "r²SCAN+rVV10 relaxation of a molecule in our DFT code, with the learned potential OrbMol-v2 choosing the steps, 4 runs (2 to 8 atoms): 12 to 70 s each on 16 vCPUs (AMD EPYC, Intel Xeon).", "r²SCAN+rVV10 single point of a molecule in our DFT code, with a search for lower electronic states, 4 runs (2 to 8 atoms): 32 to 118 s each on 8 vCPUs (AMD EPYC, Intel Xeon).", "rev-vdW-DF2 single point of a molecule in our DFT code, with a search for lower electronic states, 4 runs (2 to 8 atoms): 18 to 36 s each on 8 vCPUs (AMD EPYC).", "RPBE single point of a molecule in our DFT code, with a search for lower electronic states, 4 runs (2 to 8 atoms): 9 to 22 s each on 8 vCPUs (AMD EPYC).", "HSE06-D3(BJ) single point of a molecule in our DFT code, with a search for lower electronic states, 2 runs (2 to 3 atoms): 19 to 20 s each on 8 vCPUs (AMD EPYC).", "ωB97M-V single point of a molecule in our DFT code, with a search for lower electronic states, 2 runs (2 to 3 atoms): 66 s each on 8 vCPUs (AMD EPYC).", "HSE06-D3(BJ) single point of a molecule in our DFT code, with a search for lower electronic states (8 atoms): 9 s on one H100.", "ωB97M-V single point of a molecule in our DFT code, with a search for lower electronic states (8 atoms): 95 s on 16 vCPUs (AMD EPYC).", "HSE06-D3(BJ) single point of a molecule in our DFT code, with a search for lower electronic states (5 atoms): 12 s on one H200.", "ωB97M-V single point of a molecule in our DFT code, with a search for lower electronic states (5 atoms): 14 s on one H200.", "r²SCAN+rVV10 single point of the bulk crystal in our DFT code, with a search for lower electronic states (30 atoms): 18 s on 16 vCPUs (AMD EPYC).", "rev-vdW-DF2 single point of the bulk crystal in our DFT code, with a search for lower electronic states (30 atoms): 11 s on 16 vCPUs (AMD EPYC).", "RPBE single point of the bulk crystal in our DFT code, with a search for lower electronic states (30 atoms): 10 s on 16 vCPUs (AMD EPYC).", "HSE06-D3(BJ) single point of the bulk crystal in our DFT code, with a search for lower electronic states (30 atoms): 23 s on one H200.", "ωB97M-V single point of the bulk crystal in our DFT code, with a search for lower electronic states (30 atoms): 36 s on one H200."]}